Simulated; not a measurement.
{"formula": "Sr6CuRu2O12", "space_group": "C2/m", "property": "refractive index and optical absorption", "method": {"name": "r²SCAN by independent particles, moved to HSE06's gap, without excitons, local fields, phonons or spin–orbit coupling", "program": "dft", "known_error": "We have no test on magnets, and in our tests on 54 other crystals with direct gaps over 1.2 eV, it missed the refractive index measured below the gap by 3% on average."}, "notes": ["The onsets share the error of HSE06's gap. In our tests on 44 magnetic insulators of 3d metals, HSE06 missed the measured gap, mostly an edge of absorption, by 0.7 eV on average, and was usually too wide.", "The remaining notes are on the crystal's structure and ground state.", "r²SCAN can choose the wrong magnetic order, or give one to a crystal that really has none."], "caution": "Some of these results are doubtful; see the notes after them.", "values": {"refractive_index_at_long_wavelengths": 2.27, "electronic_permittivity": 5.13, "refractive_index_at_589_nm": 2.42, "refractive_index_at_589_nm_by_polarisation": {"perpendicular to the ab plane": 2.27, "along b": 2.49, "along a": 2.5}, "birefringence_at_long_wavelengths": 0.148, "birefringence_at_589_nm": 0.233, "abbe_number": null, "onset_of_direct_absorption_at_1_per_μm_eV": 2.59, "onset_above_band_gap_eV": 0.11, "onset_of_direct_absorption_at_10_per_μm_eV": 3.25, "direct_absorption_at_589_nm_per_μm": 0, "efficiency_of_an_ideal_solar_cell_0.5_μm_thick_by_direct_absorption_percent": 7.9}, "structure": {"cell": {"a": 16.701, "b": 5.567, "c": 6.819, "beta": 114.04}, "sites": [["Sr", "4i", 0.113, 0, 0.709], ["Sr", "4i", 0.2083, 0, 0.2877], ["Sr", "4i", 0.4522, 0, 0.7166], ["Cu", "2a", 0, 0, 0], ["Ru", "4i", 0.3334, 0, 0.0013], ["O", "4e", 0.25, 0.25, 0], ["O", "4i", 0.0536, 0, 0.3208], ["O", "4i", 0.2791, 0, 0.6807], ["O", "4i", 0.3854, 0, 0.3205], ["O", "8j", 0.0873, 0.2601, -0.0005]], "relaxed_in": "r²SCAN", "starting_structure": "a guess, made by putting other elements into another crystal's structure, and relaxing or resizing it with learned potentials"}, "ground_state": {"method": "r²SCAN", "program": "dft", "energy_above_hull_meV_per_atom": 0, "magnetic_order": "antiferromagnetic"}, "notes_on_the_results": {"notes": ["Every transition is moved up by 1.60 eV, which makes the least direct gap 2.53 eV, as in HSE06. The band gap in HSE06 is 2.48 eV, and without phonons nothing is absorbed between the two.", "The transition across r²SCAN's least direct gap is forbidden or nearly so: its Kane energy 2|p|²/m is under 0.01 eV. The first transition at that point whose mean Kane energy is 1 eV or more lies 2.00 eV higher.", "Some polarisation reaches 1 per μm at 2.58 eV, and at 3.07 eV all of them do, a spread of 0.50 eV. The first polarisation lies at 6° from a and the last at 11° from c, 83° apart. In between, the strongest absorption falls back to 0.87 per μm, at 2.94 eV.", "Up to 10 eV, the mean ε₂, smoothed, has peaks of 5.8 at 3.5 eV, 6.7 at 4.6 eV, 6.0 at 5.2 eV and 4.4 at 8.9 eV.", "The mean index rises by 0.1886 from 656 to 486 nm, for an Abbe number of 7.5, which doesn't count, since the crystal absorbs at or near those wavelengths.", "Sunlight (AM1.5G) offers 6.5 mA/cm² above the band gap of 2.48 eV, of which a film 500 nm thick on a mirror, with no reflection at its front, absorbs 4.0 by direct transitions. With only the radiative loss of a perfect absorber with that gap, a film's efficiency would be 7.9%. That is as uncertain as the absorption near the edge.", "The shift exceeds the gap that it corrects, so the strength of the absorption near the edge is uncertain. Where that absorption is strong, the index is uncertain too, even at long wavelengths. In a magnet one shift for all transitions is crude, and those within an ion's own shell, which colour many such crystals, are missing.", "The remaining notes are on the crystal's structure and ground state.", "Without a U, the gap in r²SCAN of a compound with moments on an open d shell can be several times too narrow.", "The ground state leaves out spin–orbit coupling, which is strong on Ru, and can change or remove the moments, and with them the order and any gap."]}, "run_times": {"this_property": ["HSE06 single point with band energies (42 atoms, 16 k-points, bands at 7 k-points, spin-polarised): 1.9 min on 32 vCPUs (AMD EPYC).", "r²SCAN single point with independent-particle optics, 2 runs (42 atoms, 80 k-points, spin-polarised): 80 s (1 k-point for the optics, 134 empty bands) and 62 min (204 empty bands) on 16 vCPUs (AMD EPYC).", "Together these used 18 vCPU-hours."]}}